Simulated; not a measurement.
{"formula": "Bi3TiNbO9", "space_group": "P2_1", "property": "relaxed structure and formation energy", "method": {"name": "r²SCAN", "program": "dft", "known_error": "On oxides and halides in our tests, it missed measured formation enthalpies by 0.07 eV per atom and volumes by 1% on average. Its competing phases and elements may have used any of our builds. Put on one zero, their energies agreed within 0.13 meV per atom in nine of ten, but about one magnetic run in fifty ended in another state."}, "notes": ["A learned potential took the relaxation's first steps, and DFT finished it. No distortion of lower symmetry was looked for, except any that an order of spins or orbitals brings, so the crystal may be unstable against one.", "The values with spin–orbit coupling rest on a further run, with no atom moved. All the others leave it out. In our tests on four compounds of Pb, formation energies lay 0.12 eV per atom below measured enthalpies on average without the coupling, and 0.03 below with it.", "The hull is built from a list of measured and predicted phases of these elements, in the same method. Most of those were relaxed by a learned potential and then loosely by DFT, which in a few left the potential's cell as it was.", "In our tests the cohesive energies of 22 transition metals missed by 0.4 eV per atom on average, and a compound carries its elements' errors in proportion.", "Without spin–orbit coupling, which lowers free atoms of Tl, Pb, Bi and Po, the cohesive energy is too high.", "A label such as Bi1 counts that element's sites, in the structure's order.", "The relaxed crystal is itself among the listed phases, one from the Materials Project.", "With spin–orbit coupling a gap in r²SCAN is usually too narrow, so it needn't be nearer the real one than the gap without."], "structure": {"cell": {"a": 5.398, "b": 5.459, "c": 12.936, "beta": 101.56}, "sites": [["Bi", "2a", 0.0239, -0.0077, 0.1], ["Bi", "2a", 0.2587, 1, 0.4989], ["Bi", "2a", 0.43, 0.9779, 0.8978], ["Ti", "2a", 0.333, 0.5506, 0.6745], ["Nb", "2a", 0.1662, 0.5527, 0.3247], ["O", "2a", 0.0331, 0.5564, 0.1819], ["O", "2a", 0.0304, 0.7925, 0.6309], ["O", "2a", 0.0959, 0.2942, 0.6327], ["O", "2a", 0.2386, 0.7611, -0.0006], ["O", "2a", 0.2602, 0.2611, -0.0001], ["O", "2a", 0.3257, 0.5961, 0.4998], ["O", "2a", 0.3404, 0.5723, 0.8134], ["O", "2a", 0.3676, 0.8733, 0.33], ["O", "2a", 0.4708, 0.3715, 0.3302]], "relaxed_in": "r²SCAN", "before_relaxation": {"source": "a calculated one from the Materials Project", "space_group": "P2_1", "cell": {"a": 5.438, "b": 5.507, "c": 13.022, "beta": 101.77}, "sites": [["Bi", "2a", 0.0228, 0, 0.1009], ["Bi", "2a", 0.2552, 0.9894, 0.4995], ["Bi", "2a", 0.4288, 0.9955, 0.8996], ["Ti", "2a", 0.337, 0.5393, 0.6772], ["Nb", "2a", 0.1657, 0.5427, 0.3241], ["O", "2a", 0.0295, 0.5526, 0.1797], ["O", "2a", 0.0311, 0.778, 0.6318], ["O", "2a", 0.1024, 0.2809, 0.6318], ["O", "2a", 0.244, 0.765, 0.0019], ["O", "2a", 0.2585, 0.2654, 0.0019], ["O", "2a", 0.3275, 0.5853, 0.4983], ["O", "2a", 0.3437, 0.5544, 0.8154], ["O", "2a", 0.3621, 0.8661, 0.3274], ["O", "2a", 0.4703, 0.36, 0.3275]]}}, "values": {"formation_energy_eV_per_atom": -2.185, "energy_above_hull_meV_per_atom": 0, "cohesive_energy_eV_per_atom": 5.29, "band_gap_eV": 2.94, "gap_is_direct": false, "least_direct_gap_eV": 3.07, "density_g_per_cm3": 8.11, "volume_Å3_per_atom": 13.34, "magnetic_order": "none", "formation_energy_with_spin_orbit_eV_per_atom": -2.08, "band_gap_with_spin_orbit_eV": 2.74, "least_direct_gap_with_spin_orbit_eV": 2.88, "dimensions_of_bonding": 3, "is_polar": true, "nearest_neighbours_Å": {"Ti–O": 1.79, "Nb–O": 1.84, "Bi–O": 2.18}, "neighbours": {"Bi1 and Bi3": "6 O at 2.18 to 2.60 Å", "Bi2": "8 O at 2.23 to 2.64 Å", "Ti": "6 O at 1.79 to 2.27 Å [TiO₆ octahedron, uneven bonds, angles 77 to 103°]", "Nb": "6 O at 1.84 to 2.27 Å [NbO₆ octahedron, uneven bonds, angles 78 to 102°]", "O1": "1 Nb at 1.84 Å and 2 Bi at 2.54 and 2.60 Å", "O2 and O3": "1 Nb at 1.93 to 2.09 Å, 1 Ti at 1.90 to 2.09 Å (Nb–O–Ti 146 to 147°) and 2 Bi at 2.55 to 2.64 Å", "O4 and O5": "4 Bi at 2.18 to 2.53 Å", "O6": "2 Bi at 2.23 and 2.30 Å, 1 Ti at 2.27 Å and 1 Nb at 2.27 Å", "O7": "1 Ti at 1.79 Å and 2 Bi at 2.47 and 2.49 Å", "O8 and O9": "1 Ti at 1.89 to 2.05 Å, 1 Nb at 1.91 to 2.05 Å (Ti–O–Nb 152°) and 1 Bi at 2.47 to 2.49 Å"}, "shortest_distances_of_other_pairs_Å": {"Bi–Nb": 3.29, "Bi–Ti": 3.31, "Bi–Bi": 3.61, "Ti–Nb": 3.83}, "lowest_mixture_of_other_formulas": [{"formula": "Bi7Ti4NbO21", "space_group": "C2", "share_of_atoms": 0.589, "formation_energy_eV_per_atom": -2.245, "structure_is_from": "the Materials Project"}, {"formula": "Bi4Nb2O11", "space_group": "P-1", "share_of_atoms": 0.304, "formation_energy_eV_per_atom": -2.01, "structure_is_by_analogy": true}, {"formula": "BiNbO4", "space_group": "Pnna", "share_of_atoms": 0.107, "formation_energy_eV_per_atom": -2.304, "structure_is_from": "the Materials Project"}], "energy_above_that_mixture_meV_per_atom": -5}, "measured": ["Measured on Bi3TiNbO9 (Cmc21): band gap 3.1 eV.", "Measured on Bi3TiNbO9 (Cmc21): band gap 3.1 eV (undoped)."], "notes_on_the_results": {"notes": ["Through their 6 O, Bi1 and Bi3 each share edges with 6 Bi, and corners with 2 Bi (Bi–O–Bi 114 to 115°), 1 Ti and 1 Nb. Through its 8 O, Bi2 shares faces with 1 Ti and 1 Nb, edges with 2 Bi, 2 Ti and 2 Nb, and corners with 2 Bi, 1 Ti and 1 Nb. Through its 6 O, Ti shares a face with 1 Bi, edges with 2 Bi, and corners with 3 Bi and 5 Nb. Through its 6 O, Nb shares a face with 1 Bi, edges with 2 Bi, and corners with 3 Bi and 5 Ti.", "The formation energy is relative to rhombohedral Bi, ω-Ti (lower in r²SCAN than its usual form), bcc Nb and O₂ molecules.", "Learned potentials relaxed some other structures of this formula and put them higher, and DFT didn't calculate them. The nearest is in space group I4mm, and is estimated to lie about 60 meV per atom higher.", "No moments survive from a start with parallel spins.", "The band gap is indirect, from a point near k = (0.24, 0, −0.16) to Γ. At their nearest, the two edges' k-points lie 0.28 Å⁻¹ apart. The least direct gap lies at a point near k = (0.09, 0, −0.19). Here k is in the reciprocal axes of the conventional cell.", "Without spin–orbit coupling, a wide gap in r²SCAN of an oxide of Bi is typically within about 10% of the measured edge of absorption."]}, "run_times": {"relaxation_and_ground_state": ["The learned potential PET-MAD, first guess at the structure, which DFT may not use (28 atoms): 21 s on 4 vCPUs (AMD EPYC).", "r²SCAN single point, 2 runs (28 atoms): 18 s (30 k-points, spin-polarised) and 28 s (112 k-points) on 16 vCPUs (AMD EPYC).", "r²SCAN single point (28 atoms, 24 k-points): 26 s on 4 vCPUs (AMD EPYC).", "r²SCAN relaxation (28 atoms, 30 k-points, 12 steps): 38 s on 16 vCPUs (AMD EPYC).", "r²SCAN single point with band energies, 3 runs (28 atoms, 30 k-points): from 18 s (bands at 20 k-points) to 38 s (bands at 82 k-points) on 16 vCPUs (AMD EPYC), summing to 75 s.", "r²SCAN+SOC single point with band energies, 2 runs (28 atoms, 24 k-points): 40 s (bands at 15 k-points) and 42 s (with a search for the band edges over many further k-points) on 16 vCPUs (AMD EPYC).", "Together these used 67 vCPU-minutes."]}}